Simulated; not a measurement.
{"formula": "Cu2CoBr4", "space_group": "I-42m", "property": "band gap", "method": {"name": "HSE06, without phonons or spin–orbit coupling", "program": "dft", "known_error": "In our tests on 44 magnetic insulators of 3d metals, HSE06 missed the measured gap, mostly an edge of absorption, by 0.7 eV on average, and was usually too wide."}, "notes": ["Whether the gap is direct is judged in the zone of the magnetic cell, which is twice as large as the crystal's primitive cell and folds its bands.", "Excitations within a partly filled d shell can absorb light far below this gap.", "The remaining notes are on the crystal's structure and ground state.", "r²SCAN binds monovalent Cu in halides too weakly against divalent Cu and the metal, by 0.3 to 0.5 eV for each Cu atom in our tests against measurement. So it makes the real CuCl, CuBr and CuI unstable, and halides with less Cu too stable.", "r²SCAN+U+rVV10 can choose the wrong magnetic order, or give one to a crystal that really has none."], "values": {"band_gap_eV": 2.76, "gap_type": "indirect", "least_direct_gap_eV": 2.83, "sizes_of_the_largest_moments_within_atomic_spheres_μB": {"Co": 2.6}}, "structure": {"cell": {"a": 5.599, "c": 10.886}, "sites": [["Cu", "4d", 0, 0.5, 0.25], ["Co", "2a", 0, 0, 0], ["Br", "8i", 0.257, 0.257, 0.1209]], "relaxed_in": "r²SCAN+U+rVV10 (U = 2.3 eV on Co)", "starting_structure": "a calculated one, made by putting other elements into a structure from the Materials Project or the Crystallography Open Database and relaxing it with the learned potential PET-OMat"}, "ground_state": {"method": "r²SCAN+U+rVV10", "program": "dft", "energy_above_hull_meV_per_atom": 34, "band_gap_eV": 1.46, "magnetic_order": "antiferromagnetic"}, "run_times": {"this_property": ["HSE06 single point with band energies (14 atoms, 25 k-points, bands at 6 k-points, spin-polarised): 1.9 min on 16 vCPUs (Intel Xeon)."]}}